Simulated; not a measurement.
{"formula": "YAu4Sn", "space_group": "P6/mmm", "property": "electric field gradients and quadrupole couplings", "method": {"name": "r²SCAN", "program": "our DFT code", "known_error": "These runs use's own PAW data, which differ from the ground state's."}, "notes": ["The gradients are for atoms at rest. Vzz is the tensor's principal value of largest size. A coupling is the size of eQVzz/h, for the isotope's tabulated quadrupole moment Q (Stone, IAEA, INDC(NDS)-0833, 2021).", "Spin–orbit coupling is left out, which can move the gradients at and beside Au and Sn. In our tests it moved some heavy elements' by next to nothing, and Bi's in Bi₂Se₃ by over half."], "caution": "Some of these results are doubtful; see the notes after them.", "structure": {"cell": {"a": 4.763, "c": 6.334}, "sites": [["Y", "1a", 0, 0, 0], ["Au", "4h", "1/3", "2/3", 0.2471], ["Sn", "1b", 0, 0, 0.5]], "relaxed_in": "r²SCAN", "starting_structure": "a calculated one from the Alexandria database"}, "values": {"sites": {"Y": {"Vzz_1e21_V_per_m2": -2.09, "asymmetry": 0.0}, "Au": {"Vzz_1e21_V_per_m2": 17.9, "asymmetry": 0.0, "Vzz_axis": "along c", "isotope": "197Au", "quadrupole_coupling_size_MHz": 237, "highest_NQR_line_MHz": 118}, "Sn": {"Vzz_1e21_V_per_m2": -23.0, "asymmetry": 0.0}}}, "ground_state": {"method": "r²SCAN", "program": "our DFT code", "energy_above_hull_meV_per_atom": 81, "magnetic_order": "none"}, "repeats": [{"of": "a calculation of field gradients", "report": ["Electric field gradients at Au, by VASP in r²SCAN, for the crystal at rest. Vzz is the tensor's principal value of largest size, in 10²¹ V/m², and η its asymmetry. C_Q is the size of eQVzz/h, for ¹⁹⁷Au, which has spin 3/2 and Q = +547 mb. Every atom is held where it was in our DFT code's calculation of the field gradients.", "Au: Vzz = +20.4 along c and η = 0, so ¹⁹⁷Au has C_Q = 269 MHz and its NQR line at 135 MHz.", "Vzz at other sites: Y −2.00, Sn −21.7.", "Spin–orbit coupling is left out, which can move the gradients at and beside Au and Sn.", "The number of sites follows from the structure, which the repeat holds, so it isn't checked.", "In our repeats of about 150 crystals, VASP's gradients of over 10²¹ V/m² at Os to Hg differed in size from those of our DFT code by a median 19%, and were the larger four times in five."]}], "notes_on_the_results": {"notes": ["By Löwdin's projections in our DFT code, Au's d orbitals hold 9.70 electrons, and dxy + dx²−y² − (dxz + dyz)/2 − dz² is −0.04, with z along the axis of Vzz. These counts move charge from anions to cations, so they compare only between sites with like neighbours, and to about 0.03 electron. A positive imbalance makes Vzz more positive, but uneven p orbitals, which aren't counted, often outweigh it.", "The gradient at Au is less sure than the known error says. Those of linear gold(I) were 11 to 38% too small, and those of square-planar gold(III) up to 1.9 mm/s off, most of all where the measured one is near zero.", "At Y and Sn, a coarser mesh of k-points may change the gradient by up to a quarter, or by 0.04 × 10²¹ V/m² where it is small."]}, "run_times": {"this_property": ["Our DFT code, r²SCAN single point with electric field gradients (6 atoms, 3,757 k-points): 84 s on 4 vCPUs (Intel Xeon).", "Our DFT code, r²SCAN single point with electric field gradients on a coarser k-mesh as a check (6 atoms, 1,960 k-points): 32 s on 4 vCPUs (Intel Xeon).", "Our DFT code, r²SCAN single point (6 atoms, 968 k-points): 13 s on 4 vCPUs (AMD EPYC).", "Together these used 8.6 vCPU-minutes."]}}